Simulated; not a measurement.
{"formula": "Ca6Au2N3Cl", "space_group": "P-3m1", "property": "orbital make-up of the electronic states", "method": {"name": "r²SCAN, with Löwdin's projections of the states", "program": "our DFT code", "known_error": "In our tests on 61 crystals, our DFT code and VASP agreed within 0.05 eV on a centre and 1 point on a share nine times in ten, but another choice of orbitals often changes a share by 10 to 60% of itself, and typically moves a centre by 0.1 eV, or by 0.3 for an early metal's d and 0.7 for a metal's p."}, "notes": ["Our DFT code projects the states on free atoms' orbitals, made orthogonal by Löwdin's method, and our own script averages over energy, so counts and shares are approximate.", "A shell's centre is the mean energy of the middle 80% of its filled states, over all its element's atoms, and its marks are the means around their 10% and 90% points. Its count includes its share of the bonds, so a formally empty shell has one too.", "What a shell has below the lowest energy that is counted, as in the 2s bands of N, O and F, is left out, so its count can be short.", "Energies are from the valence-band top, and states are counted down to −12 eV. A shell may have gaps between its marks, so its centre is a mean and needn't be a level. Weight in a distant band can pull a mark far out, and the centre too.", "The shares of the highest filled and the lowest empty state are means over any states that are degenerate with them. Those within 0.3 eV can differ, since a flatter band nearby can outweigh that state.", "The empty d shell of Ca is projected on for the shares, and not for the counts.", "The d shell of Ca is wide enough to take in part of the neighbours' states, so its weight in the filled states can be too high.", "These states are calculated without spin–orbit coupling, which would split Au 5d.", "The remaining notes are on the crystal's structure and ground state.", "With spin–orbit coupling a gap in r²SCAN is usually too narrow, so it needn't be nearer the real one than the gap without."], "caution": "Some of these results are doubtful; see the notes after them.", "values": {"filled_shells": {"Au 5d": {"electrons_per_atom": 9.9, "centre_eV": -3.22, "lower_mark_eV": -3.6, "upper_mark_eV": -2.5}, "N 2p": {"electrons_per_atom": 4.9, "centre_eV": -0.39, "lower_mark_eV": -1.1, "upper_mark_eV": -0.1}, "Cl 3p": {"electrons_per_atom": 5.8, "centre_eV": -4.69, "lower_mark_eV": -5.4, "upper_mark_eV": -3.8}}, "shares_within_0.3_eV_of_the_valence_band_top_percent": {"N 2p": 75, "Ca 3d": 19, "Au 5d": 1, "the rest": 5}, "shares_within_0.3_eV_of_the_conduction_band_bottom_percent": {"Ca 3d": 39, "N 2p": 5, "Au 5d": 1, "the rest": 55}, "shares_of_the_highest_filled_state_percent": {"N 2p": 78, "Ca 3d": 19, "the rest": 2}, "shares_of_the_lowest_empty_state_percent": {"Ca 3d": 38, "N 2p": 5, "the rest": 57}}, "structure": {"cell": {"a": 3.638, "c": 20.683}, "sites": [["Ca", "2c", 0, 0, 0.2812], ["Ca", "2d", "1/3", "2/3", 0.0596], ["Ca", "2d", "1/3", "2/3", 0.5999], ["Au", "2d", "1/3", "2/3", 0.8296], ["N", "1a", 0, 0, 0], ["N", "2d", "1/3", "2/3", 0.3414], ["Cl", "1b", 0, 0, 0.5]], "relaxed_in": "r²SCAN", "starting_structure": "a calculated one, made by putting other elements into a structure from the Materials Project or the Crystallography Open Database and relaxing it with the learned potential PET-OMat"}, "ground_state": {"method": "r²SCAN", "program": "our DFT code", "energy_above_hull_meV_per_atom": 12, "magnetic_order": "none"}, "notes_on_the_results": {"notes": ["The rest of the states lies in shells that aren't named, such as most elements' outer s, or in no orbital, as between the atoms. At the conduction-band bottom it is so large that the named shells are a poor description. Most metals' empty p shells aren't projected on, so their neighbours' counts and shares take in part of that weight.", "The remaining notes are on the crystal's structure and ground state.", "In our tests on compounds of Rh, Ir, Pd, Pt or Au with oxygen or a halogen, so narrow a gap in r²SCAN was typically 45 to 65% narrower than HSE06's, which may itself be too wide."]}, "run_times": {"this_property": ["Our DFT code, r²SCAN single point with density of states, 2 runs (12 atoms, 192 k-points, 972-point k-mesh for the density of states): 9 to 16 s each on 16 vCPUs.", "Of these, the runs added for the analysis of the shells (methods run: r²SCAN) used 2.4 vCPU-minutes.", "Of these, the runs added for the analysis of the band edges (methods run: r²SCAN) used 4.3 vCPU-minutes.", "A calculation may also rest on runs that weren't added for it."]}}